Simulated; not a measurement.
{"formula": "Sr4EuCl10", "space_group": "I4/mmm", "property": "relaxed structure and formation energy", "method": {"name": "r²SCAN+rVV10", "program": "dft"}, "notes": ["A learned potential took the relaxation's first steps, and DFT finished it. No distortion of lower symmetry was looked for, except any that an order of spins or orbitals brings, so the crystal may be unstable against one.", "The hull is built from a list of measured and predicted phases of these elements, in the same method. Most of those were relaxed by a learned potential and then loosely by DFT, which in a few left the potential's cell as it was.", "A label such as Sr1 counts that element's sites, in the structure's order.", "r²SCAN can make the volume of a compound of divalent Eu 5% too small.", "r²SCAN+rVV10 can choose the wrong magnetic order, or give one to a crystal that really has none."], "caution": "Some of these results are doubtful; see the notes after them.", "values": {"formation_energy_eV_per_atom": -2.901, "energy_above_hull_meV_per_atom": 12, "cohesive_energy_eV_per_atom": 4.45, "band_gap_eV": 1.58, "gap_is_direct": false, "least_direct_gap_eV": 1.62, "density_g_per_cm3": 3.41, "volume_Å3_per_atom": 27.86, "magnetic_order": "ferromagnetic", "kind_of_order_is_decided_in_this_method": false, "net_moment_μB_per_formula_unit": 7.0, "dimensions_of_bonding": 3, "is_polar": false, "nearest_neighbours_Å": {"Eu–Cl": 3.0, "Sr–Cl": 3.01}, "neighbours": {"Sr1": "8 Cl at 3.01 Å [SrCl₈ cube]", "Sr2": "8 Cl at 3.01 Å [SrCl₈ cube]", "Eu": "8 Cl at 3.00 Å [EuCl₈ cube]", "Cl1": "4 Sr at 3.01 Å", "Cl2": "2 Eu at 3.00 Å and 2 Sr at 3.01 Å", "Cl3": "4 Sr at 3.01 Å"}, "lowest_mixture_of_other_formulas": [{"formula": "SrCl2", "space_group": "Pnma", "share_of_atoms": 0.8, "formation_energy_eV_per_atom": -2.932, "structure_is_by_analogy": true}, {"formula": "EuCl2", "space_group": "Pnma", "share_of_atoms": 0.2, "formation_energy_eV_per_atom": -2.838, "structure_is_from": "the Materials Project"}], "energy_above_that_mixture_meV_per_atom": 12}, "structure": {"cell": {"a": 4.907, "c": 34.7}, "sites": [["Sr", "4e", 0, 0, 0.1999], ["Sr", "4e", 0, 0, 0.4004], ["Eu", "2a", 0, 0, 0], ["Cl", "4d", 0, 0.5, 0.25], ["Cl", "8g", 0, 0.5, 0.0495], ["Cl", "8g", 0, 0.5, 0.1498]], "relaxed_in": "r²SCAN+rVV10", "before_relaxation": {"source": "a guess, made by putting other elements into another crystal's structure, and relaxing or resizing it with learned potentials", "space_group": "I4/mmm", "cell": {"a": 4.963, "c": 35.141}, "sites": [["Sr", "4e", 0, 0, 0.2002], ["Sr", "4e", 0, 0, 0.4001], ["Eu", "2a", 0, 0, 0], ["Cl", "4d", 0, 0.5, 0.25], ["Cl", "8g", 0, 0.5, 0.0494], ["Cl", "8g", 0, 0.5, 0.1495]]}}, "notes_on_the_results": {"notes": ["Through its 8 Cl, Sr1 shares edges with 12 Sr. Through its 8 Cl, Sr2 shares edges with 8 Sr and 4 Eu. Through its 8 Cl, Eu shares edges with 8 Sr and 4 Eu.", "The formation energy is relative to fcc Sr (ferromagnetic in r²SCAN+rVV10, unlike the real metal; the moments lower that metal by about 8 meV per Sr atom), distorted bcc Eu (antiferromagnetic in r²SCAN+rVV10) and Cl₂ molecules.", "The SrCl₂ in the mixture lies 9 meV per atom below a measured form, which is in space group Fm-3m (COD 1541509).", "Another structure of this formula, one built by analogy with a form of BaSr₄Cl₁₀, in space group R-3m, is level with the crystal, and has nearly the same volume.", "The relaxed crystal is itself among the listed phases, one built by analogy with a form of BaSr₄Cl₁₀.", "The magnetic order is undecided, since the lowest states are too close to rank with confidence.", "The band gap is indirect, from the zone-boundary point k = (0.5, 0.5, 0) to the zone-boundary point k = (0, 0, 1). Both edges of the gap belong to the majority spin. The least direct gap within one spin lies at the zone-boundary point k = (0, 0, 1). r²SCAN puts europium's filled 4f states too high, so the real gap may be much wider than r²SCAN's. Here k is in the reciprocal axes of the conventional cell."], "on_the_method": {"known_error": "On compounds with a large volume per atom in our tests, it missed measured formation enthalpies by 0.06 eV per atom and volumes by 1.7% on average. Its competing phases and elements may have used any of our builds. Put on one zero, their energies agreed within 0.13 meV per atom in nine of ten, but about one magnetic run in fifty ended in another state."}}, "run_times": {"relaxation_and_ground_state": ["The learned potential PET-OMat, first guess at the structure, which DFT may not use (15 atoms): 8 s on 4 vCPUs (Intel Xeon).", "r²SCAN+rVV10 single point, 4 runs (15 atoms, spin-polarised): from 11 s (25 k-points) to 21 s (50 k-points, light settings) on 4 vCPUs, summing to 62 s.", "r²SCAN+rVV10 single point, 6 runs (spin-polarised): from 4 s (15 atoms, 72 k-points, light settings) to 19 s (30 atoms, 32 k-points, light settings) on 16 vCPUs, summing to 73 s.", "r²SCAN+rVV10 relaxation (15 atoms, 25 k-points, spin-polarised, 5 steps): 12 s on 16 vCPUs (Intel Xeon).", "r²SCAN+rVV10 single point with band energies, 2 runs (15 atoms, 128 k-points, spin-polarised): 14 s (bands at 12 k-points) and 15 s (bands at 31 k-points) on 16 vCPUs (Intel Xeon).", "Together these used 35 vCPU-minutes."]}}